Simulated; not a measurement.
{"material": "monolayer ZrS₃ on ZrC(100)", "family": "contacts to monolayer semiconductors", "design": {"channel": "ZrS3", "contact": "ZrC", "face": null}, "system": "monolayer ZrS₃ on ZrC(100)", "channel": "ZrS₃", "contact": "ZrC", "contact_structure": "rock salt", "contact_face": "(100)", "method": "One unstrained sheet on a slab of the contact, relaxed in r²SCAN+rVV10 by our DFT code, with 0.1 eV of Gaussian smearing, from a structure that the learned potential PET-MAD had chosen and relaxed. The free sheet's HSE06 band edges, with spin–orbit shifts from r²SCAN in VASP, are placed by the electrostatic potential at the sheet's innermost atoms. The values are the cells' weighted mean.", "check_against_measurements": {"summary": "Against published spectra of 18 monolayers on clean conductors (such as those of Bruix et al.), hole barriers were 0.20 eV off (root mean square, and 0.64 at worst), and the change from one channel to another 0.13 eV off, while three monolayer transistors' electron barriers (Xing et al. and Liu et al.) were 0.16 to 0.63 eV under the calculated ones. The change from one contact to another is much less sure: in those spectra it was 0.23 eV off, no better than predicting no change (0.20), and in devices, mostly of thicker flakes that were calculated as one sheet, it was 0.34 eV off against 0.42, a gain that rests on one laboratory's series, with only 5 of 14 large calculated changes measured at half their size or more. One more measured contact gave no result, as its relaxation didn't settle. A later comparison, with one spectrum each of MoSSe, WSSe, PtTe₂, phosphorene, arsenene and PbI₂ (such as that of Sakano et al.), was worse: their hole barriers were 0.38 eV off (0.73 for phosphorene), and a change of channel 0.41 eV, against 0.73 for predicting none. Beyond those, only the dichalcogenides of Mo and W, PtSe₂, InSe and GaSe were compared. The other properties, the metallic compounds and most of the other contacts weren't.", "properties": {"electron barrier": {"bar": "missed, with an error of 0.23 eV in a change of contact in spectra, against 0.20 for predicting no change, though it met the bar in devices and, over all the spectra, for a change of channel", "least_change_taken_as_resolved": "0.45 eV"}, "hole barrier": {"bar": "missed, with an error of 0.23 eV in a change of contact in spectra, against 0.20 for predicting no change, though it met the bar in devices and, over all the spectra, for a change of channel", "least_change_taken_as_resolved": "0.45 eV"}}, "failed": {"a barrier's change between two contacts, against spectra": "an error in a change of 0.23 eV, against a bar of 0.40 and 0.20 for predicting no change, though it beat that against devices"}}, "limits": "This is an ideal, clean and static contact to an undoped sheet, unlike a metal that is evaporated straight onto one. The free sheet's edges are moved rigidly, which leaves out the contact's screening of the gap and the mixing of their states. Barriers read from transistors can be far lower. Only pure Fe, Co and Ni have spin, and no charge density wave is looked for, though a contact's free top layer can relax into one. The sheet can shift one thin slab's work function by up to about 0.3 eV.", "definitions": "The electron barrier is the sheet's conduction edge less the Fermi level, and the hole barrier the Fermi level less its valence edge. The spacing is between the two facing planes of atoms. The work of separation parts the two without letting either relax.", "free_sheet": {"structure": "ZrSe₃ type", "lattice_A": [3.635, 5.155], "ionisation_energy_eV": 6.634, "electron_affinity_eV": 4.61}, "values": {"electron_barrier_eV": 0.028, "hole_barrier_eV": 1.996, "work_function_of_slab_underside_eV": 4.055, "vacuum_level_change_on_adding_sheet_eV": 0.647, "rigid_work_of_separation_J_per_m2": 0.571, "spacing_between_outer_planes_A": 3.077}, "cells": [{"contact_thickness": "4 planes", "contact_strains": [0.0368, -0.0197], "area_A2": 112.42, "weight": 0.5, "values": {"electron_barrier_eV": 0.021, "hole_barrier_eV": 2.003, "work_function_of_slab_underside_eV": 4.007, "vacuum_level_change_on_adding_sheet_eV": 0.692, "rigid_work_of_separation_J_per_m2": 0.585, "spacing_between_outer_planes_A": 3.069}, "largest_force_eV_per_A": 0.016, "structure_from_learned_potential": {"cell_A": [[0.0, 10.31, 0.0], [-10.904, 0.0, 0.0], [0.0, 0.0, 30.025]], "symbols": ["Zr", "Zr", "S", "S", "S", "S", "S", "S", "Zr", "Zr", "S", "S", "S", "S", "S", "S", "Zr", "Zr", "S", "S", "S", "S", "S", "S", "Zr", "Zr", "S", "S", "S", "S", "S", "S", "Zr", "Zr", "S", "S", "S", "S", "S", "S", "Zr", "Zr", "S", "S", "S", "S", "S", "S", "Zr", "Zr", "Zr", "Zr", "Zr", "Zr", "Zr", "Zr", "Zr", "Zr", "C", "C", "C", "C", "C", "C", "C", "C", "C", "C", "Zr", "Zr", "Zr", "Zr", "Zr", "Zr", "Zr", "Zr", "Zr", "Zr", "C", "C", "C", "C", "C", "C", "C", "C", "C", "C", "Zr", "Zr", "Zr", "Zr", "Zr", "Zr", "Zr", "Zr", "Zr", "Zr", "C", "C", "C", "C", "C", "C", "C", "C", "C", "C", "Zr", "Zr", "Zr", "Zr", "Zr", "Zr", "Zr", "Zr", "Zr", "Zr", "C", "C", "C", "C", "C", "C", "C", "C", "C", "C"], "positions_A": [[-14.895, 6.178, 21.464], [-12.996, 8.757, 18.689], [-14.782, 7.596, 17.278], [-13.067, 7.208, 23.014], [-14.772, 9.636, 16.936], [-13.07, 10.289, 23.02], [-14.835, 8.766, 20.53], [-13.071, 11.328, 19.548], [-14.885, 11.329, 21.465], [-13.152, 13.9, 18.692], [-14.991, 12.867, 17.005], [-13.077, 12.364, 23.018], [-15.024, 14.938, 17.08], [-13.078, 15.446, 23.016], [-14.95, 13.902, 20.52], [-13.072, 16.483, 19.599], [-11.249, 6.167, 21.464], [-9.371, 8.762, 18.678], [-11.122, 7.719, 17.068], [-9.437, 7.206, 23.023], [-11.161, 9.791, 17.011], [-9.431, 10.288, 23.011], [-11.195, 8.75, 20.519], [-9.461, 11.326, 19.572], [-11.259, 11.324, 21.465], [-9.508, 13.892, 18.696], [-11.379, 13.025, 16.931], [-9.44, 12.36, 23.01], [-11.368, 15.063, 17.287], [-9.441, 15.441, 23.022], [-11.309, 13.887, 20.53], [-9.412, 16.483, 19.569], [-7.62, 6.172, 21.471], [-5.736, 8.765, 18.696], [-7.464, 7.82, 16.944], [-5.8, 7.212, 23.022], [-7.557, 9.871, 17.164], [-5.802, 10.292, 23.012], [-7.574, 8.746, 20.52], [-5.778, 11.329, 19.572], [-7.62, 11.326, 21.453], [-5.876, 13.894, 18.678], [-7.692, 12.785, 17.153], [-5.812, 12.364, 23.01], [-7.78, 14.84, 16.951], [-5.804, 15.448, 23.025], [-7.666, 13.907, 20.52], [-5.827, 16.482, 19.569], [-3.275, 9.283, 13.997], [-2.18, 6.185, 13.947], [-1.084, 3.088, 13.997], [0.002, -0.004, 13.993], [-6.559, 8.238, 13.982], [-5.443, 5.152, 13.964], [-4.359, 2.066, 13.992], [-9.823, 7.218, 13.966], [-8.705, 4.133, 13.981], [-7.631, 1.031, 14.001], [-9.785, 2.049, 13.958], [-8.748, 9.274, 13.952], [-7.63, 6.185, 13.938], [-6.51, 3.099, 13.951], [-2.177, 1.03, 13.962], [-1.125, 8.254, 13.942], [-10.88, 5.158, 13.956], [-5.472, 0.012, 13.959], [-4.378, 7.213, 13.955], [-3.23, 4.117, 13.943], [-2.181, 1.031, 11.67], [-1.09, 8.248, 11.67], [-10.904, 5.155, 11.67], [-9.814, 2.062, 11.67], [-5.452, 0.0, 11.67], [-4.362, 7.217, 11.67], [-3.271, 4.124, 11.67], [-8.723, 9.279, 11.67], [-7.633, 6.186, 11.67], [-6.542, 3.093, 11.67], [-8.723, 4.124, 11.698], [-7.633, 1.031, 11.698], [-6.542, 8.248, 11.698], [-5.452, 5.155, 11.698], [-1.09, 3.093, 11.698], [-10.904, 0.0, 11.698], [-9.814, 7.217, 11.698], [-4.362, 2.062, 11.698], [-3.271, 9.279, 11.698], [-2.181, 6.186, 11.698], [-1.09, 3.093, 9.355], [-10.904, 0.0, 9.355], [-9.814, 7.217, 9.355], [-8.723, 4.124, 9.355], [-4.362, 2.062, 9.355], [-3.271, 9.279, 9.355], [-2.181, 6.186, 9.355], [-7.633, 1.031, 9.355], [-6.542, 8.248, 9.355], [-5.452, 5.155, 9.355], [-7.633, 6.186, 9.314], [-6.542, 3.093, 9.314], [-5.452, 0.0, 9.314], [-4.362, 7.217, 9.314], [-10.904, 5.155, 9.314], [-9.814, 2.062, 9.314], [-8.723, 9.279, 9.314], [-3.271, 4.124, 9.314], [-2.181, 1.031, 9.314], [-1.09, 8.248, 9.314], [0.0, 5.155, 7.066], [-9.814, 2.062, 7.066], [-8.723, 9.279, 7.066], [-7.633, 6.186, 7.066], [-3.271, 4.124, 7.066], [-2.181, 1.031, 7.066], [-1.09, 8.248, 7.066], [-6.542, 3.093, 7.066], [-5.452, 0.0, 7.066], [-4.362, 7.217, 7.066], [-6.542, 8.248, 7.0], [-5.452, 5.155, 7.0], [-4.362, 2.062, 7.0], [-3.271, 9.279, 7.0], [-9.814, 7.217, 7.0], [-8.723, 4.124, 7.0], [-7.633, 1.031, 7.0], [-2.181, 6.186, 7.0], [-1.09, 3.093, 7.0], [0.0, 0.0, 7.0]]}, "structure_after_dft": {"cell_A": [[0.0, 10.31, 0.0], [-10.904, 0.0, 0.0], [0.0, 0.0, 30.025]], "symbols": ["Zr", "Zr", "S", "S", "S", "S", "S", "S", "Zr", "Zr", "S", "S", "S", "S", "S", "S", "Zr", "Zr", "S", "S", "S", "S", "S", "S", "Zr", "Zr", "S", "S", "S", "S", "S", "S", "Zr", "Zr", "S", "S", "S", "S", "S", "S", "Zr", "Zr", "S", "S", "S", "S", "S", "S", "Zr", "Zr", "Zr", "Zr", "Zr", "Zr", "Zr", "Zr", "Zr", "Zr", "C", "C", "C", "C", "C", "C", "C", "C", "C", "C", "Zr", "Zr", "Zr", "Zr", "Zr", "Zr", "Zr", "Zr", "Zr", "Zr", "C", "C", "C", "C", "C", "C", "C", "C", "C", "C", "Zr", "Zr", "Zr", "Zr", "Zr", "Zr", "Zr", "Zr", "Zr", "Zr", "C", "C", "C", "C", "C", "C", "C", "C", "C", "C", "Zr", "Zr", "Zr", "Zr", "Zr", "Zr", "Zr", "Zr", "Zr", "Zr", "C", "C", "C", "C", "C", "C", "C", "C", "C", "C"], "positions_A": [[-14.894, 6.176, 21.413], [-12.999, 8.747, 18.657], [-14.796, 7.599, 17.241], [-13.066, 7.208, 22.979], [-14.772, 9.65, 16.918], [-13.069, 10.292, 22.98], [-14.84, 8.765, 20.518], [-13.071, 11.328, 19.511], [-14.884, 11.33, 21.41], [-13.143, 13.911, 18.659], [-14.974, 12.87, 17.001], [-13.073, 12.363, 22.98], [-15.007, 14.944, 17.055], [-13.076, 15.447, 22.979], [-14.94, 13.903, 20.512], [-13.071, 16.483, 19.558], [-11.248, 6.17, 21.414], [-9.369, 8.759, 18.649], [-11.133, 7.717, 17.047], [-9.434, 7.206, 22.99], [-11.17, 9.791, 17.004], [-9.43, 10.29, 22.968], [-11.202, 8.752, 20.511], [-9.453, 11.327, 19.529], [-11.258, 11.325, 21.409], [-9.502, 13.893, 18.664], [-11.374, 13.008, 16.92], [-9.436, 12.36, 22.971], [-11.344, 15.06, 17.244], [-9.441, 15.444, 22.985], [-11.301, 13.891, 20.519], [-9.419, 16.484, 19.533], [-7.619, 6.173, 21.421], [-5.736, 8.764, 18.664], [-7.491, 7.794, 16.955], [-5.797, 7.211, 22.986], [-7.558, 9.857, 17.132], [-5.802, 10.294, 22.971], [-7.576, 8.745, 20.511], [-5.785, 11.33, 19.529], [-7.619, 11.328, 21.397], [-5.869, 13.898, 18.649], [-7.681, 12.803, 17.127], [-5.808, 12.364, 22.969], [-7.746, 14.867, 16.958], [-5.804, 15.449, 22.989], [-7.662, 13.911, 20.511], [-5.819, 16.482, 19.534], [-3.279, 9.289, 13.995], [-2.181, 6.186, 13.959], [-1.082, 3.082, 13.994], [-0.002, -0.003, 13.994], [-6.56, 8.235, 13.98], [-5.444, 5.156, 13.97], [-4.36, 2.065, 13.994], [-9.822, 7.215, 13.972], [-8.705, 4.136, 13.979], [-7.632, 1.031, 14.002], [-9.791, 2.052, 13.985], [-8.744, 9.272, 13.979], [-7.633, 6.185, 13.957], [-6.52, 3.099, 13.978], [-2.18, 1.03, 13.989], [-1.12, 8.251, 13.972], [-10.888, 5.157, 13.984], [-5.473, 0.01, 13.986], [-4.376, 7.213, 13.984], [-3.24, 4.12, 13.973], [-2.181, 1.031, 11.691], [-1.09, 8.248, 11.691], [-10.904, 5.155, 11.691], [-9.814, 2.062, 11.691], [-5.452, 0.0, 11.691], [-4.362, 7.217, 11.691], [-3.271, 4.124, 11.691], [-8.723, 9.279, 11.691], [-7.633, 6.186, 11.691], [-6.542, 3.093, 11.691], [-8.723, 4.124, 11.706], [-7.633, 1.031, 11.706], [-6.542, 8.248, 11.706], [-5.452, 5.155, 11.706], [-1.09, 3.093, 11.706], [-10.904, 0.0, 11.706], [-9.814, 7.217, 11.706], [-4.362, 2.062, 11.706], [-3.271, 9.279, 11.706], [-2.181, 6.186, 11.706], [-1.09, 3.093, 9.37], [-10.904, 0.0, 9.37], [-9.814, 7.217, 9.37], [-8.723, 4.124, 9.37], [-4.362, 2.062, 9.37], [-3.271, 9.279, 9.37], [-2.181, 6.186, 9.37], [-7.633, 1.031, 9.37], [-6.542, 8.248, 9.37], [-5.452, 5.155, 9.37], [-7.633, 6.186, 9.335], [-6.542, 3.093, 9.335], [-5.452, 0.0, 9.335], [-4.362, 7.217, 9.335], [-10.904, 5.155, 9.335], [-9.814, 2.062, 9.335], [-8.723, 9.279, 9.335], [-3.271, 4.124, 9.335], [-2.181, 1.031, 9.335], [-1.09, 8.248, 9.335], [0.0, 5.155, 7.094], [-9.814, 2.062, 7.094], [-8.723, 9.279, 7.094], [-7.633, 6.186, 7.094], [-3.271, 4.124, 7.094], [-2.181, 1.031, 7.094], [-1.09, 8.248, 7.094], [-6.542, 3.093, 7.094], [-5.452, 0.0, 7.094], [-4.362, 7.217, 7.094], [-6.542, 8.248, 7.045], [-5.452, 5.155, 7.045], [-4.362, 2.062, 7.045], [-3.271, 9.279, 7.045], [-9.814, 7.217, 7.045], [-8.723, 4.124, 7.045], [-7.633, 1.031, 7.045], [-2.181, 6.186, 7.045], [-1.09, 3.093, 7.045], [0.0, 0.0, 7.045]]}}, {"contact_thickness": "5 planes", "contact_strains": [0.0368, -0.0197], "area_A2": 112.42, "weight": 0.5, "values": {"electron_barrier_eV": 0.035, "hole_barrier_eV": 1.989, "work_function_of_slab_underside_eV": 4.103, "vacuum_level_change_on_adding_sheet_eV": 0.601, "rigid_work_of_separation_J_per_m2": 0.557, "spacing_between_outer_planes_A": 3.085}, "largest_force_eV_per_A": 0.012, "structure_from_learned_potential": {"cell_A": [[0.0, 10.31, 0.0], [-10.904, 0.0, 0.0], [0.0, 0.0, 32.381]], "symbols": ["Zr", "Zr", "S", "S", "S", "S", "S", "S", "Zr", "Zr", "S", "S", "S", "S", "S", "S", "Zr", "Zr", "S", "S", "S", "S", "S", "S", "Zr", "Zr", "S", "S", "S", "S", "S", "S", "Zr", "Zr", "S", "S", "S", "S", "S", "S", "Zr", "Zr", "S", "S", "S", "S", "S", "S", "Zr", "Zr", "Zr", "Zr", "Zr", "Zr", "Zr", "Zr", "Zr", "Zr", "C", "C", "C", "C", "C", "C", "C", "C", "C", "C", "Zr", "Zr", "Zr", "Zr", "Zr", "Zr", "Zr", "Zr", "Zr", "Zr", "C", "C", "C", "C", "C", "C", "C", "C", "C", "C", "Zr", "Zr", "Zr", "Zr", "Zr", "Zr", "Zr", "Zr", "Zr", "Zr", "C", "C", "C", "C", "C", "C", "C", "C", "C", "C", "Zr", "Zr", "Zr", "Zr", "Zr", "Zr", "Zr", "Zr", "Zr", "Zr", "C", "C", "C", "C", "C", "C", "C", "C", "C", "C", "Zr", "Zr", "Zr", "Zr", "Zr", "Zr", "Zr", "Zr", "Zr", "Zr", "C", "C", "C", "C", "C", "C", "C", "C", "C", "C"], "positions_A": [[-18.142, 10.312, 23.817], [-16.408, 12.886, 21.047], [-18.249, 11.851, 19.363], [-16.334, 11.345, 25.373], [-18.278, 13.922, 19.436], [-16.335, 14.428, 25.37], [-18.206, 12.886, 22.875], [-16.33, 15.467, 21.954], [-18.152, 15.47, 23.82], [-16.254, 18.05, 21.042], [-18.04, 16.891, 19.629], [-16.325, 16.5, 25.371], [-18.031, 18.932, 19.294], [-16.326, 19.581, 25.372], [-18.092, 18.059, 22.883], [-16.327, 20.621, 21.902], [-14.516, 10.308, 23.818], [-12.764, 12.878, 21.052], [-14.637, 12.014, 19.286], [-12.697, 11.342, 25.366], [-14.621, 14.05, 19.645], [-12.699, 14.424, 25.377], [-14.565, 12.872, 22.886], [-12.67, 15.468, 21.926], [-14.506, 15.461, 23.82], [-12.629, 18.056, 21.033], [-14.378, 17.013, 19.422], [-12.694, 16.498, 25.38], [-14.421, 19.085, 19.366], [-12.688, 19.579, 25.364], [-14.453, 18.044, 22.873], [-12.717, 20.62, 21.927], [-10.877, 10.309, 23.808], [-9.132, 12.878, 21.034], [-10.95, 11.77, 19.513], [-9.068, 11.346, 25.364], [-11.033, 13.824, 19.308], [-9.062, 14.43, 25.38], [-10.923, 12.892, 22.877], [-9.083, 15.465, 21.925], [-10.877, 15.466, 23.827], [-8.994, 18.057, 21.05], [-10.724, 17.108, 19.303], [-9.057, 16.504, 25.378], [-10.816, 19.16, 19.515], [-9.058, 19.584, 25.365], [-10.831, 18.038, 22.875], [-9.037, 20.622, 21.926], [-3.27, 9.275, 16.344], [-2.191, 6.186, 16.317], [-1.074, 3.101, 16.331], [0.002, -0.0, 16.351], [-6.547, 8.252, 16.348], [-5.452, 5.153, 16.299], [-4.356, 2.057, 16.347], [-9.83, 7.207, 16.333], [-8.715, 4.121, 16.315], [-7.631, 1.034, 16.343], [-9.782, 2.068, 16.308], [-8.742, 9.29, 16.315], [-7.65, 6.182, 16.312], [-6.503, 3.086, 16.299], [-2.153, 1.018, 16.314], [-1.114, 8.242, 16.309], [-10.902, 5.155, 16.295], [-5.448, -0.0, 16.318], [-4.395, 7.223, 16.299], [-3.249, 4.127, 16.313], [-2.181, 1.031, 14.023], [-1.09, 8.248, 14.023], [-10.904, 5.155, 14.023], [-9.814, 2.062, 14.023], [-5.452, 0.0, 14.023], [-4.362, 7.217, 14.023], [-3.271, 4.124, 14.023], [-8.723, 9.279, 14.023], [-7.633, 6.186, 14.023], [-6.542, 3.093, 14.023], [-8.723, 4.124, 14.053], [-7.633, 1.031, 14.053], [-6.542, 8.248, 14.053], [-5.452, 5.155, 14.053], [-1.09, 3.093, 14.053], [-10.904, 0.0, 14.053], [-9.814, 7.217, 14.053], [-4.362, 2.062, 14.053], [-3.271, 9.279, 14.053], [-2.181, 6.186, 14.053], [-1.09, 3.093, 11.686], [-10.904, 0.0, 11.686], [-9.814, 7.217, 11.686], [-8.723, 4.124, 11.686], [-4.362, 2.062, 11.686], [-3.271, 9.279, 11.686], [-2.181, 6.186, 11.686], [-7.633, 1.031, 11.686], [-6.542, 8.248, 11.686], [-5.452, 5.155, 11.686], [-7.633, 6.186, 11.677], [-6.542, 3.093, 11.677], [-5.452, 0.0, 11.677], [-4.362, 7.217, 11.677], [-10.904, 5.155, 11.677], [-9.814, 2.062, 11.677], [-8.723, 9.279, 11.677], [-3.271, 4.124, 11.677], [-2.181, 1.031, 11.677], [-1.09, 8.248, 11.677], [0.0, 5.155, 9.359], [-9.814, 2.062, 9.359], [-8.723, 9.279, 9.359], [-7.633, 6.186, 9.359], [-3.271, 4.124, 9.359], [-2.181, 1.031, 9.359], [-1.09, 8.248, 9.359], [-6.542, 3.093, 9.359], [-5.452, 0.0, 9.359], [-4.362, 7.217, 9.359], [-6.542, 8.248, 9.325], [-5.452, 5.155, 9.325], [-4.362, 2.062, 9.325], [-3.271, 9.279, 9.325], [-9.814, 7.217, 9.325], [-8.723, 4.124, 9.325], [-7.633, 1.031, 9.325], [-2.181, 6.186, 9.325], [-1.09, 3.093, 9.325], [0.0, 0.0, 9.325], [-9.814, 7.217, 7.073], [-8.723, 4.124, 7.073], [-7.633, 1.031, 7.073], [-6.542, 8.248, 7.073], [-2.181, 6.186, 7.073], [-1.09, 3.093, 7.073], [-10.904, 0.0, 7.073], [-5.452, 5.155, 7.073], [-4.362, 2.062, 7.073], [-3.271, 9.279, 7.073], [-5.452, 0.0, 7.0], [-4.362, 7.217, 7.0], [-3.271, 4.124, 7.0], [-2.181, 1.031, 7.0], [-8.723, 9.279, 7.0], [-7.633, 6.186, 7.0], [-6.542, 3.093, 7.0], [-1.09, 8.248, 7.0], [0.0, 5.155, 7.0], [-9.814, 2.062, 7.0]]}, "structure_after_dft": {"cell_A": [[0.0, 10.31, 0.0], [-10.904, 0.0, 0.0], [0.0, 0.0, 32.381]], "symbols": ["Zr", "Zr", "S", "S", "S", "S", "S", "S", "Zr", "Zr", "S", "S", "S", "S", "S", "S", "Zr", "Zr", "S", "S", "S", "S", "S", "S", "Zr", "Zr", "S", "S", "S", "S", "S", "S", "Zr", "Zr", "S", "S", "S", "S", "S", "S", "Zr", "Zr", "S", "S", "S", "S", "S", "S", "Zr", "Zr", "Zr", "Zr", "Zr", "Zr", "Zr", "Zr", "Zr", "Zr", "C", "C", "C", "C", "C", "C", "C", "C", "C", "C", "Zr", "Zr", "Zr", "Zr", "Zr", "Zr", "Zr", "Zr", "Zr", "Zr", "C", "C", "C", "C", "C", "C", "C", "C", "C", "C", "Zr", "Zr", "Zr", "Zr", "Zr", "Zr", "Zr", "Zr", "Zr", "Zr", "C", "C", "C", "C", "C", "C", "C", "C", "C", "C", "Zr", "Zr", "Zr", "Zr", "Zr", "Zr", "Zr", "Zr", "Zr", "Zr", "C", "C", "C", "C", "C", "C", "C", "C", "C", "C", "Zr", "Zr", "Zr", "Zr", "Zr", "Zr", "Zr", "Zr", "Zr", "Zr", "C", "C", "C", "C", "C", "C", "C", "C", "C", "C"], "positions_A": [[-18.142, 10.312, 23.768], [-16.397, 12.892, 21.014], [-18.23, 11.852, 19.362], [-16.331, 11.345, 25.339], [-18.253, 13.926, 19.419], [-16.333, 14.43, 25.338], [-18.195, 12.885, 22.872], [-16.329, 15.465, 21.916], [-18.152, 15.467, 23.772], [-16.261, 18.038, 21.012], [-18.062, 16.894, 19.595], [-16.325, 16.5, 25.338], [-18.036, 18.947, 19.284], [-16.328, 19.583, 25.338], [-18.101, 18.055, 22.876], [-16.33, 20.619, 21.87], [-14.517, 10.307, 23.768], [-12.756, 12.875, 21.021], [-14.627, 11.985, 19.286], [-12.694, 11.342, 25.33], [-14.594, 14.037, 19.6], [-12.699, 14.426, 25.344], [-14.557, 12.874, 22.878], [-12.678, 15.465, 21.893], [-14.506, 15.462, 23.772], [-12.632, 18.05, 21.004], [-14.4, 17.006, 19.41], [-12.693, 16.498, 25.348], [-14.433, 19.08, 19.362], [-12.688, 19.582, 25.327], [-14.464, 18.044, 22.869], [-12.711, 20.618, 21.887], [-10.877, 10.309, 23.755], [-9.123, 12.88, 21.006], [-10.937, 11.788, 19.485], [-9.066, 11.346, 25.328], [-10.992, 13.854, 19.329], [-9.061, 14.432, 25.348], [-10.917, 12.892, 22.871], [-9.076, 15.464, 21.894], [-10.877, 15.465, 23.78], [-8.998, 18.054, 21.019], [-10.759, 17.078, 19.324], [-9.055, 16.503, 25.344], [-10.821, 19.143, 19.485], [-9.06, 19.585, 25.329], [-10.838, 18.036, 22.869], [-9.044, 20.62, 21.887], [-3.274, 9.276, 16.336], [-2.19, 6.184, 16.313], [-1.073, 3.105, 16.318], [0.001, 0.0, 16.344], [-6.552, 8.258, 16.336], [-5.453, 5.155, 16.301], [-4.351, 2.052, 16.335], [-9.831, 7.204, 16.32], [-8.715, 4.126, 16.312], [-7.629, 1.034, 16.336], [-9.794, 2.068, 16.328], [-8.741, 9.287, 16.334], [-7.646, 6.183, 16.334], [-6.516, 3.09, 16.323], [-2.16, 1.022, 16.333], [-1.108, 8.241, 16.328], [-10.905, 5.155, 16.307], [-5.451, 0.0, 16.337], [-4.388, 7.22, 16.324], [-3.258, 4.126, 16.334], [-2.181, 1.031, 14.031], [-1.09, 8.248, 14.031], [-10.904, 5.155, 14.031], [-9.814, 2.062, 14.031], [-5.452, 0.0, 14.031], [-4.362, 7.217, 14.031], [-3.271, 4.124, 14.031], [-8.723, 9.279, 14.031], [-7.633, 6.186, 14.031], [-6.542, 3.093, 14.031], [-8.723, 4.124, 14.058], [-7.633, 1.031, 14.058], [-6.542, 8.248, 14.058], [-5.452, 5.155, 14.058], [-1.09, 3.093, 14.058], [-10.904, 0.0, 14.058], [-9.814, 7.217, 14.058], [-4.362, 2.062, 14.058], [-3.271, 9.279, 14.058], [-2.181, 6.186, 14.058], [-1.09, 3.093, 11.699], [-10.904, 0.0, 11.699], [-9.814, 7.217, 11.699], [-8.723, 4.124, 11.699], [-4.362, 2.062, 11.699], [-3.271, 9.279, 11.699], [-2.181, 6.186, 11.699], [-7.633, 1.031, 11.699], [-6.542, 8.248, 11.699], [-5.452, 5.155, 11.699], [-7.633, 6.186, 11.691], [-6.542, 3.093, 11.691], [-5.452, 0.0, 11.691], [-4.362, 7.217, 11.691], [-10.904, 5.155, 11.691], [-9.814, 2.062, 11.691], [-8.723, 9.279, 11.691], [-3.271, 4.124, 11.691], [-2.181, 1.031, 11.691], [-1.09, 8.248, 11.691], [0.0, 5.155, 9.367], [-9.814, 2.062, 9.367], [-8.723, 9.279, 9.367], [-7.633, 6.186, 9.367], [-3.271, 4.124, 9.367], [-2.181, 1.031, 9.367], [-1.09, 8.248, 9.367], [-6.542, 3.093, 9.367], [-5.452, 0.0, 9.367], [-4.362, 7.217, 9.367], [-6.542, 8.248, 9.331], [-5.452, 5.155, 9.331], [-4.362, 2.062, 9.331], [-3.271, 9.279, 9.331], [-9.814, 7.217, 9.331], [-8.723, 4.124, 9.331], [-7.633, 1.031, 9.331], [-2.181, 6.186, 9.331], [-1.09, 3.093, 9.331], [0.0, 0.0, 9.331], [-9.814, 7.217, 7.092], [-8.723, 4.124, 7.092], [-7.633, 1.031, 7.092], [-6.542, 8.248, 7.092], [-2.181, 6.186, 7.092], [-1.09, 3.093, 7.092], [-10.904, 0.0, 7.092], [-5.452, 5.155, 7.092], [-4.362, 2.062, 7.092], [-3.271, 9.279, 7.092], [-5.452, 0.0, 7.04], [-4.362, 7.217, 7.04], [-3.271, 4.124, 7.04], [-2.181, 1.031, 7.04], [-8.723, 9.279, 7.04], [-7.633, 6.186, 7.04], [-6.542, 3.093, 7.04], [-1.09, 8.248, 7.04], [0.0, 5.155, 7.04], [-9.814, 2.062, 7.04]]}}], "notes_on_the_results": {"notes": ["in the slab's own method the sheet's conduction edge lies at −0.18 eV from the Fermi level, so with 0.1 eV of smearing electrons enter that band and hold the Fermi level there; the electron barrier uses HSE06's edge with its spin–orbit shift, which lies at +0.21 eV from that one"]}, "run_times": ["starting structure from the learned potential PET-MAD, 2 runs (128 to 148 atoms): 102 to 115 s each on 16 vCPUs (AMD EPYC).", "r²SCAN+rVV10 relaxation in our DFT code, 2 runs (128 to 148 atoms): 201 to 231 s each on 60 vCPUs (AMD EPYC).", "r²SCAN+rVV10 single point in our DFT code, 2 runs (128 to 148 atoms): 156 to 159 s each on 60 vCPUs (AMD EPYC).", "r²SCAN+rVV10 single points on the whole and its two parts in our DFT code, 2 runs (128 to 148 atoms): 225 to 495 s each on 60 vCPUs (AMD EPYC, Intel Xeon)."]}